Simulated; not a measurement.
{"formula": "MoPt5Zn4", "space_group": "P4/mmm", "property": "plasma frequency and Fermi velocity", "method": {"name": "r²SCAN", "program": "The DFT code and BoltzTraP2 26.3.1", "known_error": "In our tests on 28 metals, its plasma frequencies missed the measured ones by 13% in the median and were mostly too high, most of all in the magnets Fe and FeSn, at 1.7 and 2.6 times the measured."}, "notes": ["BoltzTraP2 interpolated the bands from 390 irreducible k-points. The sums over the Fermi surface are at 300 K, without spin–orbit coupling. The plasma frequency is Drude's, unscreened. All electrons are taken to have one mean free path λ, which isn't calculated. Correlations that make electrons heavier are left out."], "values": {"plasma_frequency_eV": 5.67, "rms_fermi_velocity_1e5_m_per_s": 7.55, "resistivity_times_mean_free_path_1e-16_ohm_m2": 12.5, "lowest_plasma_frequency_eV": 4.76, "highest_plasma_frequency_eV": 6.08, "resistivity_times_mean_free_path_along_best_axis_1e-16_ohm_m2": 11.0, "resistivity_times_mean_free_path_along_worst_axis_1e-16_ohm_m2": 17.3}, "structure": {"cell": {"a": 2.803, "c": 18.283}, "sites": [["Mo", "1a", 0, 0, 0], ["Pt", "1d", 0.5, 0.5, 0.5], ["Pt", "2h", 0.5, 0.5, 0.1054], ["Pt", "2h", 0.5, 0.5, 0.3046], ["Zn", "2g", 0, 0, 0.2071], ["Zn", "2g", 0, 0, 0.4023]], "relaxed_in": "r²SCAN", "starting_structure": "a calculated one from the Alexandria database"}, "ground_state": {"method": "r²SCAN", "program": "dft", "energy_above_hull_meV_per_atom": 14, "magnetic_order": "none"}, "notes_on_the_results": {"notes": ["The plasma frequency is 6.08 eV in the ab plane and 4.76 along c, with a root mean square of 5.67. On their own k-mesh, these sums have 0.31 states per eV and atom at the Fermi level.", "The resistivity times λ is 11.0 × 10⁻¹⁶ Ω m² in the ab plane and 17.3 along c, with a harmonic mean of 12.5."]}, "run_times": {"this_property": ["r²SCAN single point with band energies (10 atoms, 392 k-points, bands at 77 k-points): 19 s on 4 vCPUs (AMD EPYC).", "r²SCAN single point with band energies, 4 runs (10 atoms, 392 k-points): from 11 s (bands at 165 k-points) to 18 s (bands at 320 k-points) on 16 vCPUs (AMD EPYC), summing to 63 s.", "BoltzTraP2, band interpolation and Boltzmann transport, 3 runs (10 atoms, 13 bands): from 16 s (390 irreducible k-points) to 19 s (165 irreducible k-points) on 4 vCPUs (AMD EPYC), summing to 52 s.", "Together these used 22 vCPU-minutes."]}}